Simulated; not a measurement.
{"formula": "Na2HgO2", "space_group": "I4/mmm", "property": "point defect", "of": {"defect": "Hg on Na's site"}, "method": {"name": "r²SCAN supercell at one k-point, searched from several starting structures in PBEsol, relaxed in VASP, given its energies by single points in our DFT code, corrected for its size, and set against HSE06's band edges", "program": "VASP 6.6.1 for the supercells' structures, with our DFT code for their energies, our DFT code for the band edges and the permittivity, and pydefect 0.10.1 for the correction", "known_error": "This sort of defect wasn't checked systematically, but donors' levels deeper than 0.1 eV were 0.4 eV from measured ones on average, and anion vacancies' 0.6 eV; formation energies were 0.5 eV off for Schottky and Frenkel pairs, nearly all in halides, and a like calculation of neutral oxygen vacancies was 0.8 eV off. All those tests but the oxygen vacancies' had VASP's energies for the supercells, and not our DFT code's. The cells weren't relaxed again in our DFT code, which would usually change the energies only slightly."}, "notes": ["Charges from +1 to −1 were calculated, in a supercell of 60 atoms whose images lie 9.8 Å apart. There, at one mean-value k-point, away from Γ, VASP relaxed twelve defect structures with PBEsol, and then, with r²SCAN, the best at each charge that the defect held. A relaxation stops, often at its first step in the second functional, once it is predicted to gain under 4 meV more in the first or 8 meV in the second, and that gain is counted. One that runs out of steps may have up to 50 meV left. The size correction (after Kumagai and Oba) uses a static permittivity of 5.8 to 7.3 by axis.", "The remaining notes are on the crystal's structure and ground state.", "The gap in r²SCAN is typically 20 to 30% too narrow, by our tests."], "caution": "Some of these results are doubtful; see the notes after them.", "values": {"host_band_gap_eV": 2.96, "stable_charges": null, "transition_levels": [{"charges": "+1/0", "above_valence_band_eV": null, "below_conduction_band_eV": null}, {"charges": "0/-1", "above_valence_band_eV": null, "below_conduction_band_eV": null}], "formation_energy_with_fermi_level_at_valence_band_top_eV": {"+1": -0.89, "0": null, "-1": 3.85}, "formation_energy_with_fermi_level_in_mid_gap_eV": null, "growth_for_these_energies": {"favours_the_defect": "most", "chemical_potentials_from_elements_at_0_K_eV": {"Hg": 0.0, "Na": -1.92}, "in_equilibrium_with": ["elemental Hg", "O₂ gas at 1000 K and 1 bar"]}, "opposite_growth": {"chemical_potentials_from_elements_at_0_K_eV": {"Hg": -0.87, "Na": -1.48}, "in_equilibrium_with": ["O₂ gas at 1000 K and 1 bar", "solid Na₂O from the Materials Project"], "adds_to_formation_energy_eV": 1.3}, "unpaired_electrons": {"+1": 0, "0": 1, "-1": 0}}, "structure": {"cell": {"a": 3.388, "c": 13.296}, "sites": [["Na", "4e", 0, 0, 0.3229], ["Hg", "2a", 0, 0, 0], ["O", "4e", 0, 0, 0.1487]], "relaxed_in": "r²SCAN", "starting_structure": "a measured one from the Crystallography Open Database"}, "ground_state": {"method": "r²SCAN", "program": "our DFT code", "energy_above_hull_meV_per_atom": 0, "magnetic_order": "none"}, "notes_on_the_results": {"notes": ["Aligned by the mean electrostatic potential, HSE06's valence-band top lies 0.75 eV below r²SCAN's, and its conduction-band bottom 0.11 eV above r²SCAN's, whose gap is 2.09 eV with the supercell's settings. These values leave out spin–orbit coupling, which narrows the ground state's gap by 0.09 eV. Unless it is said below, a deep level stays put while those edges move, so its depth changes by that edge's shift.", "The formation energies and levels are from single points in our DFT code with r²SCAN, at the same k-point, on the structures that VASP relaxed: the perfect cell's and the defect's at charges of +1, 0 and −1, and also as the trapped electron distorts it. The elements' energies are our DFT code's too, as the chemical potentials are. The structures, the spins, the orbitals that decide which states count and the relaxation that follows a capture are VASP's. So are r²SCAN's own gap and band edges above.", "The charges' crossing (+1/−1) lies 2.37 eV above the valence-band top.", "At a charge of +1, it has 5 O at 2.36 Å, where Na had 5 O at 2.32 to 2.43 Å. At a charge of −1, it has 4 O at 2.72 Å and 4 Hg at 2.91 Å, where Na had 5 O at 2.32 to 2.43 Å (of which 1 O is now 3.44 Å away), and lies 1.0 Å off the site. At a charge of 0 the defect has the localised electron. 30% of its orbital is on one Hg, with 51% in all on four O nearby. The Hg's 5 bonds to O, of 2.36 Å, lengthen by between 0.18 and 0.23 Å. The Hg moves 0.24 Å relative to those neighbours.", "The following capture's numbers are only for information, and aren't settled, since the energy of one of its two charges isn't. At a charge of 0 the defect can capture a hole from the valence-band top, which frees 1.81 eV. The atoms then move, by 4.2 amu^½ Å in mass-weighted distance, and give 0.84 eV to phonons, so the emission peaks at 0.97 eV. Of that relaxation, 0.24 eV is the correction for the cell's size, mostly for the ions' polarisation beyond it. The motion and its forces are only those within the cell. By the forces that set off that motion, the phonons' mean energy is 36 meV, and so the Huang–Rhys factor is 23. That makes the band 0.41 eV wide at half its height in the cold, and 0.53 eV at 300 K. The two states' parabolas cross 0.28 eV up, which is the classical barrier to capture without light. Any error in HSE06's gap passes into these energies.", "At a charge of 0 the electron is loosely trapped. In our tests such ones came out up to 1.1 eV deeper than in HSE06, so that charge's energy and levels aren't settled. That charge may be the lowest in mid-gap, so the energy there isn't settled.", "These numbers aren't settled, and are only for information. The charges that came out stable are +1, 0 and −1. With the Fermi level at the valence-band top, the formation energy came out at 0.92 eV at a charge of 0. A localised carrier's energy is from an orbital of the distorted cell without it, and moves with its band edge from r²SCAN to HSE06. Counted from the valence-band top, the runs put the level (+1/0) at 1.81 eV and the level (0/−1) at 2.92 eV. In mid-gap the formation energy came out at 0.59 eV.", "O₂ is taken as no richer than at 1000 K and 1 bar, and all else is at 0 K. With the Fermi level less than 0.89 eV above the valence-band top its energy is below zero, so it would form until it had pushed the Fermi level back.", "Only the nearest neighbours are listed, so longer bonds may be left out. HSE06 often makes so wide a gap too narrow, by a few tenths of an eV or, in the widest, by over 2 eV, so levels may lie further from one edge or both than is given, and one just inside the true gap may be missed. The edges' error also passes into the formation energies of charged states, and of those with a shallow or localised carrier.", "The remaining notes are on the crystal's structure and ground state.", "Learned potentials relaxed some other structures of this formula and put them higher, and DFT didn't calculate them, so one may still be lower."]}, "run_times": {"this_property": ["Our DFT code, r²SCAN single point (5 atoms, 147 k-points): 3 s on 4 vCPUs (AMD EPYC).", "Our DFT code, HSE06 single point with band energies, 2 runs (5 atoms, 147 k-points): 14 s (bands at 1 k-point) and 19 s (bands at 2 k-points) on 16 vCPUs (AMD EPYC).", "Our DFT code, r²SCAN single point with band energies (5 atoms, 243 k-points, bands at 4 k-points): 5 s on 4 vCPUs (AMD EPYC).", "Our DFT code, r²SCAN DFPT Γ-point phonons, permittivity and Born charges with their ground state (5 atoms, 243 k-points, further k-points of its own for the field's response): 24 s on 4 vCPUs (AMD EPYC).", "pydefect, finite-size charge corrections, 16 runs: 2 to 3 s each on 4 vCPUs, summing to 43 s.", "Our DFT code, r²SCAN single point, 5 runs (60 atoms, 1 k-point): from 44 s (charged cell) to 96 s (spin-polarised) on 4 vCPUs (Intel Xeon), summing to 5.2 min.", "Our DFT code, r²SCAN single point with band energies (5 atoms, 243 k-points, bands at 22 k-points): 13 s on 4 vCPUs (Intel Xeon).", "Its runs, timed or not, include those on the perfect crystal, and any on an element, but not those behind its hull of competing phases."]}}